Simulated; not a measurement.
{"formula": "Na2HoTmSe4", "space_group": "P2/m", "property": "relaxed structure and formation energy", "method": {"name": "r²SCAN+rVV10", "program": "our DFT code"}, "notes": ["A learned potential took the relaxation's first steps, and DFT finished it. No distortion of lower symmetry was looked for, except any that an order of spins or orbitals brings, so the crystal may be unstable against one.", "The hull is built from a list of measured and predicted phases of these elements, in the same method. Most of those were relaxed by a learned potential and then loosely by DFT, which in a few left the potential's cell as it was.", "A label such as Na1 counts that element's sites, in the structure's order.", "The formation energy is relative to bcc Na, hcp Ho (taken without spin, though weak 5d moments would lower that metal by about 20 meV per atom in r²SCAN with 4f frozen), hcp Tm (taken without spin, though weak 5d moments would lower that metal by about 25 meV per atom in r²SCAN with 4f frozen) and trigonal Se.", "Our list of phases has no other structure of this formula, so none was compared.", "Ho and Tm are calculated as trivalent, with their 4f electrons held in the core, so those moments and levels are left out. Their PAW files are pslibrary's, regenerated with an added f projector that was set by agreement with VASP.", "Holding 4f in the core leaves false steps in formation energy from one lanthanide to the next. The energy above the hull mostly cancels these steps. A frozen 4f shell overstates the lanthanides' contraction. In our r²SCAN tests against measured cells, insulators' volumes were typically 2% too large with Pr or Nd and 1 to 2% too small with Dy to Tm, against 0.5% too large with Y, La or Lu. Tm's empty 4f level may really lie below the conduction band, and narrow the gap.", "The gap in r²SCAN+rVV10 is usually too narrow, unless a real 4f level lies inside it."], "values": {"formation_energy_eV_per_atom": -1.992, "energy_above_hull_meV_per_atom": 0, "band_gap_eV": 2.22, "gap_is_direct": true, "least_direct_gap_eV": 2.22, "density_g_per_cm3": 5.88, "volume_Å3_per_atom": 24.56, "magnetic_order_without_4f_moments": "none", "dimensions_of_bonding": 3, "is_polar": false, "nearest_neighbours_Å": {"Tm–Se": 2.82, "Ho–Se": 2.84, "Na–Se": 2.98}, "neighbours": {"Na1": "6 Se (4 at 2.99 and 2 at 3.00 Å) [NaSe₆ octahedron, angles 86 to 94°]", "Na2": "6 Se at 2.98 Å [NaSe₆ octahedron, angles 85 to 95°]", "Ho": "6 Se at 2.84 Å [HoSe₆ octahedron]", "Tm": "6 Se at 2.82 Å [TmSe₆ octahedron]", "Se1": "1 Tm at 2.82 Å, 2 Ho at 2.84 Å and 3 Na (2 at 2.98 and 1 at 3.00 Å)", "Se2": "2 Tm at 2.82 Å, 1 Ho at 2.84 Å and 3 Na (1 at 2.98 and 2 at 2.99 Å)"}, "lowest_mixture_of_other_formulas": [{"formula": "NaHoSe2", "space_group": "R-3m", "share_of_atoms": 0.5, "formation_energy_eV_per_atom": -1.994, "structure_is_from": "the Materials Project"}, {"formula": "NaTmSe2", "space_group": "R-3m", "share_of_atoms": 0.5, "formation_energy_eV_per_atom": -1.99, "structure_is_by_analogy": true}], "energy_above_that_mixture_meV_per_atom": 0}, "structure": {"cell": {"a": 7.044, "b": 4.067, "c": 7.249, "beta": 108.9}, "sites": [["Na", "1a", 0, 0, 0], ["Na", "1e", 0.5, 0.5, 0], ["Ho", "1f", 0, 0.5, 0.5], ["Tm", "1g", 0.5, 0, 0.5], ["Se", "2m", 0.2456, 0, 0.7312], ["Se", "2n", 0.2585, 0.5, 0.2698]], "relaxed_in": "r²SCAN+rVV10", "before_relaxation": {"source": "a calculated one from the Alexandria database", "space_group": "P2/m", "cell": {"a": 7.121, "b": 4.113, "c": 7.4, "beta": 108.74}, "sites": [["Na", "1a", 0, 0, 0], ["Na", "1e", 0.5, 0.5, 0], ["Ho", "1f", 0, 0.5, 0.5], ["Tm", "1g", 0.5, 0, 0.5], ["Se", "2m", 0.2445, 0, 0.7278], ["Se", "2n", 0.2594, 0.5, 0.273]]}}, "notes_on_the_results": {"notes": ["Through its 6 Se, Na1 shares edges with 6 Na, 4 Ho and 2 Tm, and corners with 6 Tm. Through its 6 Se, Na2 shares edges with 6 Na, 2 Ho and 4 Tm, and corners with 6 Ho. Through its 6 Se, Ho shares edges with 6 Na, 2 Ho and 4 Tm, and corners with 6 Na. Through its 6 Se, Tm shares edges with 6 Na, 4 Ho and 2 Tm, and corners with 6 Na.", "No moments survive from a start with parallel spins.", "The band gap is direct, at Γ. The conduction bands are as low at the zone-boundary point k = (0.5, 0.5, −0.5), to within 0.01 eV. Here k is in the reciprocal axes of the conventional cell."], "on_the_method": {"known_error": "On compounds with a large volume per atom in our tests, it missed measured formation enthalpies by 0.06 eV per atom and volumes by 1.7% on average. Its competing phases and elements may have used any of our builds. Put on one zero, their energies agreed within 0.13 meV per atom in nine of ten, but about one magnetic run in fifty ended in another state."}}, "run_times": {"relaxation_and_ground_state": ["The learned potential PET-OMat, first guess at the structure, which DFT may not use (8 atoms): 6 s on 4 vCPUs (Intel Xeon).", "Our DFT code, r²SCAN+rVV10 single point, 2 runs (8 atoms): 20 s (54 k-points, spin-polarised) and 20 s (200 k-points) on 4 vCPUs (Intel Xeon).", "Our DFT code, r²SCAN+rVV10 relaxation (8 atoms, 54 k-points, 6 steps): 23 s on 4 vCPUs (Intel Xeon).", "Our DFT code, r²SCAN+rVV10 single point with band energies (8 atoms, 54 k-points, bands at 114 k-points): 11 s on 16 vCPUs (Intel Xeon).", "Our DFT code, r²SCAN+rVV10 single point with band energies (8 atoms, 54 k-points, bands at 10 k-points): 11 s on 4 vCPUs (Intel Xeon).", "Together these used 8.3 vCPU-minutes."]}}